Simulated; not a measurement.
{"material": "PdSe₂ on PtSSe", "family": "stacked monolayers of transition-metal dichalcogenides", "design": {"first": "PtSSe", "second": "PdSe2"}, "what": "The band offsets of one monolayer on another. The barrier for an electron is the second sheet's conduction edge less the first's, and for a hole the first's valence edge less the second's. Where a sheet's two faces are of different elements, the one named last faces the other sheet. A polar sheet's free structure may be given either way up. No sheet's stability was tested. Structures are Cartesian, in Å.", "method": "The programs are VASP 6.6.1 (our patched build r9) and our DFT code, both without spin polarisation. Each free sheet is relaxed in r²SCAN+rVV10 in VASP, within its structure type, after a rough relaxation in PBEsol. Its band edges against the vacuum are from HSE06 in VASP, plus a shift by spin–orbit coupling. Its r²SCAN edges, which are given for comparison, are also VASP's, without the coupling. For PtSSe, the spin–orbit shift is from r²SCAN in VASP. The rise in the vacuum level across PtSSe is from HSE06 in VASP, without the coupling. For PdSe₂, the spin–orbit shift is from r²SCAN in VASP. A slightly strained common cell gives the spacing, the binding and the dipole that joining makes, which is added to the offsets. The stack is relaxed in r²SCAN+rVV10 in VASP, with no dipole correction, and then in our DFT code, with a dipole correction, to forces of 0.03 eV/Å. Its binding and dipole are from single points in r²SCAN+rVV10 in our DFT code, with a dipole correction and without spin–orbit coupling. The common cell stands for a twisted or incommensurate stack, on which the spacing and binding depend. The sheets' mixing of states and screening of each other are left out, as are excitons, and an alloy is one ordered cell. The check against measurements used only VASP, with spin–orbit shifts from r²SCAN, so the steps in our DFT code are untested against measurement.", "check_against_measurements": {"summary": "Five measured barriers for electrons, all between dichalcogenides of Mo, W or Pt, were missed by 0.07 eV on average, and the difference between two that share a sheet by 0.13 eV, against 0.29 for predicting no change. Three are differences of excitons' energies that neglect their binding, so are probably too small (Baranowski 2017, Catanzaro 2023, Zhao 2024), one is converted from a valence offset (Li 2021, with Goryca 2019's gaps), and the only one from tunnelling spectra was missed by 0.26 eV (Zhang 2025). No polar sheet, no sheet of Zr, Hf or Pd, and no gap or binding energy was checked.", "properties": {"barrier for electrons": {"bar": "missed, with only five measured junctions and four independent changes, where it asks for six of each (their error in a change was 0.13 eV, against 0.29 for predicting none)", "least_change_taken_as_resolved": "0.3 eV"}}, "failed": {"barrier for holes": "an error in a change of 1.12 eV, against a bar of 0.35 and 1.07 for predicting no change, mostly through three doubtful measurements among nine"}}, "caution": "Some of these results are doubtful; see the notes after them.", "first": {"name": "PtSSe", "formula": "PtSeS", "structure_type": "octahedra, like CdI₂", "edges_against_the_facing_vacuum_eV": {"r2SCAN": {"valence": -5.9, "conduction": -4.115}, "HSE06": {"valence": -6.179, "conduction": -3.911}, "HSE06_with_spin_orbit_shift": {"valence": -6.042, "conduction": -3.931}}, "edges_in_this_cell's_zone": ["Γ", "0.45 Å⁻¹ from Γ"], "gap_eV": 2.111, "least_direct_gap_eV": 2.29, "vacuum_rise_from_far_to_facing_side_eV": -0.744, "before_relaxing": {"symbols": ["S", "Pt", "Se"], "cell": [[3.4463, 0.0, 0.0], [-1.72315, 2.984583, 0.0], [0.0, 0.0, 16.970596]], "positions": [[-0.0, 1.989722, 7.0], [0.0, 0.0, 8.359818], [1.72315, 0.994861, 9.970596]]}, "relaxed": {"symbols": ["S", "Pt", "Se"], "cell": [[3.606292, 0.0, 0.0], [-1.803146, 3.12314, 0.0], [0.0, 0.0, 16.576884]], "positions": [[-0.0, 2.082093, 7.0], [-0.0, 0.0, 8.224162], [1.803146, 1.041047, 9.576884]]}}, "second": {"name": "PdSe2", "formula": "PdSe2", "structure_type": "pentagons, like PdSe₂", "edges_against_the_facing_vacuum_eV": {"r2SCAN": {"valence": -5.602, "conduction": -3.962}, "HSE06": {"valence": -6.01, "conduction": -3.734}, "HSE06_with_spin_orbit_shift": {"valence": -6.001, "conduction": -3.749}}, "edges_in_this_cell's_zone": ["0.42 Å⁻¹ from Γ", "0.58 Å⁻¹ from Γ"], "gap_eV": 2.252, "least_direct_gap_eV": 2.351, "vacuum_rise_from_far_to_facing_side_eV": 0.0, "before_relaxing": {"symbols": ["Pd", "Pd", "Se", "Se", "Se", "Se"], "cell": [[5.7498, 0.0, 0.0], [0.0, 5.8793, 0.0], [0.0, 0.0, 15.3986]], "positions": [[0.0, 0.0, 7.6993], [2.8749, 2.93965, 7.6993], [2.242422, -0.67612, 7.0], [-2.242422, 0.67612, 8.3986], [0.632478, 2.26353, 7.0], [-0.632478, -2.26353, 8.3986]]}, "relaxed": {"symbols": ["Pd", "Pd", "Se", "Se", "Se", "Se"], "cell": [[5.646176, 0.0, 0.0], [0.0, 5.847984, 0.0], [0.0, 0.0, 15.520992]], "positions": [[0.0, 0.0, 7.760496], [2.823088, 2.923992, 7.760496], [2.21653, 5.15414, 7.0], [3.429645, 0.693845, 8.520992], [0.606557, 2.230148, 7.0], [5.039618, 3.617837, 8.520992]]}}, "alignment": "type II, with electrons in PtSSe and holes in PdSe₂, 2.07 eV apart", "barriers_from_first_into_second_eV": {"electron": 0.182, "hole": -0.041}, "stack": {"principal_strains": [[0.0001, -0.0114], [0.0118, -0.0001]], "spacing_A": 3.188, "rigid_binding_meV_per_A2": 16.26, "rise_of_second_sheet_by_the_dipole_eV": -0.0, "before_relaxing": {"symbols": ["S", "Pt", "Se", "S", "Pt", "Se", "S", "Pt", "Se", "S", "Pt", "Se", "S", "Pt", "Se", "S", "Pt", "Se", "S", "Pt", "Se", "S", "Pt", "Se", "S", "Pt", "Se", "S", "Pt", "Se", "S", "Pt", "Se", "S", "Pt", "Se", "S", "Pt", "Se", "S", "Pt", "Se", "S", "Pt", "Se", "Pd", "Pd", "Se", "Se", "Se", "Se", "Pd", "Pd", "Se", "Se", "Se", "Se", "Pd", "Pd", "Se", "Se", "Se", "Se", "Pd", "Pd", "Se", "Se", "Se", "Se", "Pd", "Pd", "Se", "Se", "Se", "Se"], "cell": [[12.860512, 0.0, 0.0], [-0.433181, 12.987862, 0.0], [0.0, 0.0, 21.373876]], "positions": [[4.502244, 10.678909, 7.0], [3.025167, 12.122004, 8.224162], [2.520973, 10.10167, 9.576884], [7.960593, 9.813051, 7.0], [6.483516, 11.256147, 8.224162], [5.979322, 9.235812, 9.576884], [11.418941, 8.947194, 7.0], [9.941865, 10.390289, 8.224162], [9.43767, 8.369955, 9.576884], [2.016778, 8.081336, 7.0], [0.539701, 9.524432, 8.224162], [0.035507, 7.504098, 9.576884], [5.475127, 7.215479, 7.0], [3.99805, 8.658574, 8.224162], [3.493855, 6.63824, 9.576884], [8.933475, 6.349621, 7.0], [7.456398, 7.792717, 8.224162], [6.952204, 5.772383, 9.576884], [12.391824, 5.483764, 7.0], [10.914747, 6.92686, 8.224162], [10.410553, 4.906525, 9.576884], [2.98966, 4.617907, 7.0], [1.512584, 6.061002, 8.224162], [1.008389, 4.040668, 9.576884], [6.448009, 3.752049, 7.0], [4.970932, 5.195145, 8.224162], [4.466738, 3.17481, 9.576884], [9.906358, 2.886192, 7.0], [8.429281, 4.329287, 8.224162], [7.925087, 2.308953, 9.576884], [0.504194, 2.020334, 7.0], [11.88763, 3.46343, 8.224162], [11.383435, 1.443096, 9.576884], [3.962543, 1.154477, 7.0], [2.485466, 2.597572, 8.224162], [1.981272, 0.577238, 9.576884], [7.420892, 0.288619, 7.0], [5.943815, 1.731715, 8.224162], [5.006439, 12.699242, 9.576884], [10.446059, 12.410624, 7.0], [9.402164, 0.865857, 8.224162], [8.464788, 11.833385, 9.576884], [1.043895, 11.544766, 7.0], [0.0, 0.0, 8.224162], [11.923136, 10.967527, 9.576884], [7.679762, 10.560289, 13.61338], [6.523665, 6.663931, 13.61338], [8.113948, 4.961798, 14.373876], [4.933384, 8.366064, 12.852884], [8.183396, 8.300052, 14.373876], [4.863936, 5.027809, 12.852884], [10.425137, 5.365145, 13.61338], [9.26904, 1.468786, 13.61338], [10.426142, 12.754514, 14.373876], [7.678759, 3.170919, 12.852884], [10.928771, 3.104907, 14.373876], [7.17613, 12.820526, 12.852884], [2.622194, 7.962717, 13.61338], [1.466097, 4.066358, 13.61338], [3.05638, 2.364225, 14.373876], [12.736328, 5.768491, 12.852884], [3.125827, 5.70248, 14.373876], [12.66688, 2.430237, 12.852884], [5.367569, 2.767572, 13.61338], [3.77829, 11.859075, 13.61338], [5.368573, 10.156942, 14.373876], [2.62119, 0.573347, 12.852884], [5.871202, 0.507335, 14.373876], [2.118561, 10.222954, 12.852884], [0.31, 0.17, 13.61338], [11.581234, 9.261503, 13.61338], [0.311005, 7.55937, 14.373876], [9.990953, 10.963636, 12.852884], [0.380452, 10.897624, 14.373876], [9.921505, 7.625382, 12.852884]]}, "relaxed": {"symbols": ["S", "Pt", "Se", "S", "Pt", "Se", "S", "Pt", "Se", "S", "Pt", "Se", "S", "Pt", "Se", "S", "Pt", "Se", "S", "Pt", "Se", "S", "Pt", "Se", "S", "Pt", "Se", "S", "Pt", "Se", "S", "Pt", "Se", "S", "Pt", "Se", "S", "Pt", "Se", "S", "Pt", "Se", "S", "Pt", "Se", "Pd", "Pd", "Se", "Se", "Se", "Se", "Pd", "Pd", "Se", "Se", "Se", "Se", "Pd", "Pd", "Se", "Se", "Se", "Se", "Pd", "Pd", "Se", "Se", "Se", "Se", "Pd", "Pd", "Se", "Se", "Se", "Se"], "cell": [[12.860512, 0.0, 0.0], [-0.433181, 12.987862, 0.0], [0.0, 0.0, 21.436694]], "positions": [[4.61267, 10.819435, 7.04793], [3.130002, 12.299687, 8.238507], [2.655097, 10.318494, 9.641362], [8.066968, 9.959109, 7.074329], [6.58861, 11.434816, 8.272346], [6.10255, 9.459066, 9.692671], [11.538731, 9.088199, 7.103427], [10.056974, 10.572453, 8.279823], [9.557389, 8.609819, 9.69519], [2.132994, 8.232241, 7.115077], [0.655799, 9.700058, 8.320902], [0.162788, 7.713955, 9.739082], [5.60207, 7.373974, 7.123223], [4.120994, 8.83283, 8.33116], [3.616752, 6.826342, 9.719907], [9.056238, 6.532942, 7.13509], [7.573225, 7.975433, 8.358475], [7.07334, 5.950574, 9.731369], [12.502385, 5.674692, 7.134598], [11.032804, 7.10925, 8.379858], [10.520617, 5.068834, 9.719529], [3.103228, 4.822251, 7.103103], [1.62628, 6.240992, 8.368565], [1.130508, 4.194886, 9.694408], [6.558931, 3.952813, 7.077495], [5.088575, 5.371799, 8.35157], [4.580503, 3.31906, 9.65328], [10.01796, 3.097915, 7.05139], [8.541649, 4.510423, 8.330907], [8.042216, 2.44851, 9.604011], [0.599111, 2.219002, 7.037757], [11.995134, 3.642661, 8.318745], [11.466337, 1.594751, 9.604593], [4.058069, 1.33978, 7.011587], [2.591016, 2.778767, 8.274128], [2.075972, 0.756114, 9.588796], [7.506669, 0.450289, 6.995126], [6.046493, 1.904999, 8.250451], [5.094261, 12.889886, 9.611294], [10.554561, 12.564762, 6.991224], [9.506118, 1.040027, 8.212156], [8.577784, 12.045887, 9.601361], [1.139563, 11.687577, 7.022851], [12.527754, 13.162326, 8.23557], [12.037958, 11.180331, 9.643194], [7.526278, 10.295312, 13.404378], [6.356027, 6.404904, 13.530314], [7.942389, 4.736985, 14.373488], [4.728487, 8.077647, 12.789454], [8.001531, 8.059602, 14.230674], [4.677206, 4.759897, 12.880421], [10.257874, 5.069391, 13.624527], [9.09931, 1.204551, 13.497408], [10.228251, 12.473342, 14.232597], [7.492504, 2.941313, 12.867481], [10.729813, 2.802077, 14.362987], [7.009487, 12.57694, 12.706712], [2.440937, 7.699415, 13.590165], [1.324228, 3.798824, 13.673329], [2.931787, 2.127572, 14.446983], [-0.287514, 5.467988, 12.908135], [2.961988, 5.463513, 14.392316], [12.539972, 2.169887, 12.925583], [5.202894, 2.499639, 13.606821], [3.62178, 11.586247, 13.59429], [5.254955, 9.90247, 14.234144], [2.453645, 0.306054, 12.98246], [5.742661, 0.223277, 14.287442], [1.915949, 9.971703, 12.896596], [0.134144, -0.108991, 13.62499], [11.411622, 8.9764, 13.549989], [0.148037, 7.311391, 14.358725], [9.850666, 10.660103, 12.721052], [0.157437, 10.617152, 14.389156], [9.784409, 7.302194, 12.829917]]}}, "notes_on_the_results": {"warnings": ["One barrier is too near zero for this method to settle the type of alignment."]}, "run_times": ["relaxation in r²SCAN+rVV10, in our DFT code (75 atoms): 172 s on 16 vCPUs (AMD EPYC).", "single point in r²SCAN+rVV10, in our DFT code, 2 runs (45 to 75 atoms): 46 to 49 s each on 16 vCPUs (AMD EPYC, Intel Xeon).", "single point in r²SCAN+rVV10, in our DFT code (30 atoms): 38 s on 8 vCPUs (AMD EPYC)."]}